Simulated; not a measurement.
{"formula": "K2CuCl3", "space_group": "Pnma", "property": "Seebeck coefficient against doping and temperature", "of": {"carriers": "electrons"}, "method": {"name": "Boltzmann equation at a constant relaxation time, on HSE06's bands with spin–orbit coupling, as our own script fitted them to its levels and r²SCAN's", "program": "The DFT code and BoltzTraP2 26.3.1", "known_error": "In our only tests with gaps over 1 eV in r²SCAN, on three oxides and TiCoSb, whose gaps reach 2.2 eV, it fell short of all 14 measured coefficients, typically by a third. Our checks add no k-points between the lines that a note describes, so a value can occasionally be off by several times what they show, above all where many bands cross near an edge, as in a supercell."}, "notes": ["Each mass is that of one parabolic band with as many electrons and the same conductivity or Seebeck coefficient.", "The values without an axis are for grains of all orientations side by side.", "While one sign of carrier conducts, the coefficient depends on how the relaxation time changes with energy, and not on its length. The second set of values has scattering in proportion to the density of states, which in doped crystals missed measurements by more, nearly always falling short, and sometimes had the wrong sign.", "The highest power factor is sought among the dopings of 10¹⁷ to 10²¹ per cm³ that give the coefficient the carriers' own sign, and leave the Fermi level within 0.5 eV of the gap.", "Doping only moves the Fermi level in the static crystal's bands, which is crude at 10²¹ per cm³. Phonon drag and polarons are left out, and whether the crystal can be so doped or so heated isn't calculated.", "The remaining notes are on the crystal's structure and ground state.", "r²SCAN+rVV10 puts Cu's and Ag's filled d levels too high, so such a compound's gap is typically 1 to 2 eV too narrow, and can close."], "caution": "Some of these results are doubtful; see the notes after them.", "structure": {"cell": {"a": 11.866, "b": 4.058, "c": 12.431}, "sites": [["K", "4c", 0.0133, 0.25, 0.1746], ["K", "4c", 0.174, 0.25, 0.5189], ["Cu", "4c", 0.2546, 0.25, 0.8014], ["Cl", "4c", 0.1346, 0.25, 0.9484], ["Cl", "4c", 0.2769, 0.25, 0.2107], ["Cl", "4c", 0.4405, 0.25, 0.8604]], "relaxed_in": "r²SCAN+rVV10", "starting_structure": "a calculated one from the Materials Project"}, "values": {"net_doping_per_cm3": [1e+18, 1e+19, 1e+20, 1e+21], "seebeck_coefficient_microvolt_per_K": {"300 K": [-383, -194, -61, null], "600 K": [-476, -281, -113, null], "900 K": [-530, -334, -153, null]}, "seebeck_coefficient_with_scattering_by_density_of_states_microvolt_per_K": {"300 K": [-336, -152, -38, null], "600 K": [-426, -233, -78, null], "900 K": [-479, -283, -110, null]}, "seebeck_coefficient_by_axis_microvolt_per_K": {"a": {"300 K": [-381, -192, -63, null], "600 K": [-474, -280, -116, null], "900 K": [-530, -334, -154, null]}, "b": {"300 K": [-384, -196, -61, null], "600 K": [-476, -282, -113, null], "900 K": [-531, -335, -154, null]}, "c": {"300 K": [-383, -195, -58, null], "600 K": [-475, -280, -111, null], "900 K": [-529, -332, -152, null]}}, "conductivity_over_relaxation_time_1e18_per_ohm_m_s": {"300 K": [0.066, 0.65, 6.1, null], "600 K": [0.063, 0.63, 6.1, null], "900 K": [0.062, 0.61, 6.0, null]}, "conductivity_over_relaxation_time_by_axis_1e18_per_ohm_m_s": {"a": {"300 K": [0.057, 0.56, 5.1, null], "600 K": [0.054, 0.54, 5.2, null], "900 K": [0.053, 0.53, 5.1, null]}, "b": {"300 K": [0.08, 0.8, 7.7, null], "600 K": [0.078, 0.78, 7.6, null], "900 K": [0.076, 0.76, 7.4, null]}, "c": {"300 K": [0.059, 0.59, 5.6, null], "600 K": [0.057, 0.57, 5.5, null], "900 K": [0.056, 0.55, 5.3, null]}}, "fermi_level_above_the_conduction_band_bottom_eV": {"300 K": [-0.05, 0.02, 0.17, null], "600 K": [-0.15, -0.03, 0.16, null], "900 K": [-0.28, -0.1, 0.14, null]}, "conductivity_mass_in_electron_masses": {"300 K": [0.43, 0.43, 0.46, null], "600 K": [0.45, 0.45, 0.46, null], "900 K": [0.46, 0.46, 0.47, null]}, "seebeck_mass_in_electron_masses": {"300 K": [0.42, 0.42, 0.45, null], "600 K": [0.44, 0.44, 0.45, null], "900 K": [0.44, 0.44, 0.45, null]}, "highest_power_factor_over_relaxation_time_1e10_W_per_m_K2_s": {"300 K": 2.7, "600 K": 7.8, "900 K": 14}, "doping_at_that_power_factor_per_cm3": {"300 K": 3e+19, "600 K": 8e+19, "900 K": 1e+20}, "seebeck_coefficient_at_that_power_factor_microvolt_per_K": {"300 K": -123, "600 K": -129, "900 K": -135}, "gap_of_these_bands_eV": 4.02}, "ground_state": {"method": "r²SCAN+rVV10", "program": "dft", "energy_above_hull_meV_per_atom": 0, "magnetic_order": "none"}, "notes_on_the_results": {"notes": ["The bands are r²SCAN's, corrected by a fit to HSE06's own levels at 34 k-points. Near the edges the fit misses a point that is left out of it by about 4 meV, on average.", "The bands have a gap of 4.02 eV, against a gap of 2.63 eV in r²SCAN with spin–orbit coupling.", "The sums count the calculated bands' states within 1.2 eV of the band edges, with BoltzTraP2's limit on the Fermi function's argument (fd._FD_XMAX) set to 60. For the second set, our script finds the mean squared velocity at each energy in bins of 0.005 meV, on up to eight randomly shifted k-meshes.", "BoltzTraP2 interpolated the bands from 189 k-points that symmetry leaves distinct, and misses further points near the edges by about 1 meV. The crystal's lattice planes lie up to 12.4 Å apart, so each k-point near a band edge was put on a line of 12 across the zone, at right angles to those planes. As a check, the sums were repeated with lines of half as many, and with a Fourier series that is smoother from one line to the next, each time with other random shifts. That changes the given tables of Seebeck coefficients and conductivities by 3% or less, with a coefficient's size taken as at least 86 μV/K and at most 500.", "A null Seebeck coefficient at one doping is where the Fermi level would lie over 0.5 eV beyond the gap, which wasn't calculated."]}, "run_times": {"this_property": ["r²SCAN single point (24 atoms, 20 k-points): 18 s on 4 vCPUs (AMD EPYC).", "r²SCAN single point (24 atoms, 84 k-points): 14 s on 16 vCPUs (AMD EPYC).", "r²SCAN single point with band energies, 2 runs (24 atoms, 20 k-points): 12 s (bands at 12 k-points) and 18 s (bands at 55 k-points) on 16 vCPUs (AMD EPYC).", "r²SCAN+SOC single point with band energies, 5 runs (24 atoms, 20 k-points): from 23 s (bands at 21 k-points) to 78 s (bands at 53 k-points) on 16 vCPUs, summing to 4.0 min.", "Gaussian-process model of a hybrid's correction to the bands, 3 runs: 1 s each on 4 vCPUs (AMD EPYC), summing to 3 s.", "HSE06+SOC single point with band energies, 4 runs (24 atoms, 6 k-points, light settings): from 2.4 min to 2.6 min (both of those: bands at 6 k-points) on 32 vCPUs (Intel Xeon), summing to 10 min.", "r²SCAN+SOC single point with band energies, 2 runs (24 atoms, 20 k-points, bands at 58 k-points): 1.9 to 2.9 min each on 16 vCPUs (Intel Xeon).", "BoltzTraP2, band interpolation and Boltzmann transport, 3 runs (24 atoms, 24 bands): from 22 s (189 irreducible k-points) to 27 s (135 irreducible k-points) on 4 vCPUs (AMD EPYC), summing to 74 s.", "Together these used 8.0 vCPU-hours."]}}